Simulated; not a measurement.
{"material": "In(101) on MgSiN₂(010) (β-NaFeO₂ structure)", "family": "metal films on covalent crystals", "design": {"metal": "In(101)", "substrate": "MgSiN2(010)"}, "interface": "In(101) on MgSiN₂(010) (β-NaFeO₂ structure)", "metal_structure": "body-centred tetragonal", "model": "A clean film on a clean face, at 0 K. It is strained to a common cell with at least six of its atoms to a layer, and never to a smaller one or a multiple of that, even where the two lattices match, so it usually meets the face at many different sites. The work of adhesion is the work to part them, or twice the metal's surface energy if that is less. The contact angle follows from it by the Young–Dupré equation.", "method": "r²SCAN+rVV10 with PAW at 450 eV, in the DFT code. The learned potential PET-MAD searched for the face's reconstruction and the film's placing, and DFT relaxed the lowest that it found, with the ceramic's lower half held and the film's outer layers rigid. There is no dipole correction. Each material's crystal and surface energy, and an insulator's band edges, were calculated once beforehand, and aren't among this design's timed runs.", "check_against_measurements": {"summary": "This method failed its check. The work of adhesion was compared with published wetting, mostly read at second hand. Nearly all is of liquid drops, whose works were divided by 0.78, the median ratio of the liquids' measured tensions to the calculated surface energies. On 27 pairs, changes were 0.65 J/m² off, where 0.45 was allowed and predicting none gives 0.61, and the values were 0.7 J/m² too high on average, perhaps because the measured faces were oxidised. Changes of metal on one crystal were 0.44 off, against 0.70, and changes of crystal 0.92, against 0.36. The angle was not scored, and the height and the barrier are unchecked. Only six of the listed crystals were compared, and no film of Sb, Bi or a compound.", "properties": {}}, "known_limit": "The work to part is the strained film's, while the metal's surface energy is the unstrained one. The contact angle, the cap on the work of adhesion and any interface energy therefore mix the two, and may be biased where the strain changes the film's area by over 5%, as it does in this cell. The size of that bias wasn't calculated.", "caution": "Some of these results are doubtful; see the notes after them.", "work_of_adhesion_J_per_m2": 0.94, "work_to_part_J_per_m2": 0.94, "work_to_part_before_sides_relax_J_per_m2": 1.6, "work_to_part_by_PET_MAD_J_per_m2": 0.63, "given_back_as_sides_relax_J_per_m2": {"film": 0.24, "ceramic": 0.42}, "contact_angle_degrees": 35, "metal_surface_energy_J_per_m2": 0.52, "ceramic_surface_energy_mean_of_both_faces_J_per_m2": 2.35, "first_layer_above_highest_ceramic_atom_angstrom": 2.24, "first_layer_to_nearest_ceramic_atom": {"In–N": {"least_angstrom": 2.2, "mean_angstrom": 2.89, "film_atoms": 15, "film_atoms_near_the_least": 8, "near_means_within_angstrom": 0.35}, "In–Si": {"least_angstrom": 2.72, "mean_angstrom": 3.43, "film_atoms": 15, "film_atoms_near_the_least": 5, "near_means_within_angstrom": 0.35}, "In–Mg": {"least_angstrom": 3.1, "mean_angstrom": 3.33, "film_atoms": 15, "film_atoms_near_the_least": 13, "near_means_within_angstrom": 0.35}}, "in_the_top_angstrom_of_a_cell_of_the_bare_face": "2 N, 1 Mg and 1 Si", "area_angstrom2": 131.0, "film_principal_strains": [-0.025, -0.0569], "angle_as_laid_between_film_shortest_in_plane_bond_and_face_shortest_repeat_degrees": 42.2, "k_mesh": [2, 2, 1], "electron_barrier_with_HSE06_edges_eV": 2.86, "ceramic_HSE06_gap_on_its_mesh_eV": 5.58, "barrier_range_over_the_middle_atoms_eV": 0.24, "barrier_definition": "The bulk's HSE06 conduction edge, lined up on the electrostatic potential at the slab's middle atoms, less the slab's r²SCAN+rVV10 Fermi level. The range is the span of those atoms' line-ups. That span is between single sites of a thin, relaxed slab, and isn't the mean's error. In 173 test designs the innermost atoms alone moved the mean by at most about 0.25 eV.", "bulk_HSE06_and_r2SCAN_edges_seconds_on_16_CPUs": 57, "crystals": ["MgSiN₂ is indexed in Pna21, with a = 5.263 Å, b = 6.444 Å, c = 4.979 Å, as DFT relaxed it. It started from the Materials Project's entry mp-3677, which PET-MAD relaxed first."], "structure_relaxed_by_PET_MAD": {"cell_angstrom": [[-9.957, 5.263, 0.0], [-4.979, -10.526, 0.0], [0.0, 0.0, 33.834]], "elements": ["N", "N", "N", "N", "N", "Si", "Si", "Si", "Si", "Si", "Mg", "Mg", "Mg", "Mg", "Mg", "N", "N", "N", "N", "N", "N", "N", "N", "N", "N", "Mg", "Mg", "Mg", "Mg", "Mg", "Si", "Si", "Si", "Si", "Si", "N", "N", "N", "N", "N", "N", "N", "N", "N", "N", "Si", "Si", "Si", "Si", "Si", "Mg", "Mg", "Mg", "Mg", "Mg", "N", "N", "N", "N", "N", "N", "N", "N", "N", "N", "Mg", "Mg", "Mg", "Mg", "Mg", "Si", "Si", "Si", "Si", "Si", "N", "N", "N", "N", "N", "N", "N", "N", "N", "N", "Si", "Si", "Si", "Si", "Si", "Mg", "Mg", "Mg", "Mg", "Mg", "N", "N", "N", "N", "N", "N", "N", "N", "N", "N", "Mg", "Mg", "Mg", "Mg", "Mg", "Si", "Si", "Si", "Si", "Si", "N", "N", "N", "N", "N", "N", "N", "N", "N", "N", "Si", "Si", "Si", "Si", "Si", "Mg", "Mg", "Mg", "Mg", "Mg", "N", "N", "N", "N", "N", "N", "N", "N", "N", "N", "Mg", "Mg", "Mg", "Mg", "Mg", "Si", "Si", "Si", "Si", "Si", "N", "N", "N", "N", "N", "In", "In", "In", "In", "In", "In", "In", "In", "In", "In", "In", "In", "In", "In", "In", "In", "In", "In", "In", "In", "In", "In", "In", "In", "In", "In", "In", "In", "In", "In", "In", "In", "In", "In", "In", "In", "In", "In", "In", "In", "In", "In", "In", "In", "In", "In", "In", "In", "In", "In", "In", "In", "In", "In", "In", "In", "In", "In", "In", "In"], "positions_angstrom": [[-7.94, -2.109, 5.5], [-7.94, 3.154, 5.5], [-2.961, -2.109, 5.5], [-7.94, -7.372, 5.5], [-12.918, -2.109, 5.5], [-7.386, -0.652, 5.992], [-12.365, -5.915, 5.992], [-2.408, -0.652, 5.992], [-7.386, -5.915, 5.992], [-12.365, -0.652, 5.992], [-4.986, -2.18, 5.652], [-9.965, -7.443, 5.652], [-9.965, 3.083, 5.652], [-4.986, -7.443, 5.652], [-9.965, -2.18, 5.652], [-5.761, -0.283, 5.897], [-10.74, -5.546, 5.897], [-0.783, -0.283, 5.897], [-5.761, -5.546, 5.897], [-10.74, -0.283, 5.897], [-8.246, -4.991, 7.119], [-8.246, 0.272, 7.119], [-3.268, -4.991, 7.119], [-3.268, 0.272, 7.119], [-13.225, -4.991, 7.119], [-7.518, -3.117, 7.232], [-7.518, 2.146, 7.232], [-2.54, -3.117, 7.232], [-7.518, -8.38, 7.232], [-12.497, -3.117, 7.232], [-9.979, -4.889, 7.292], [-9.979, 0.374, 7.292], [-5.001, -4.889, 7.292], [-5.001, 0.374, 7.292], [-5.001, -10.152, 7.292], [-5.424, -3.205, 7.475], [-5.424, 2.058, 7.475], [-10.403, 2.058, 7.475], [-5.424, -8.468, 7.475], [-10.403, -3.205, 7.475], [-5.425, -0.574, 8.716], [-10.403, -5.837, 8.716], [-0.446, -0.574, 8.716], [-5.425, -5.837, 8.716], [-10.403, -0.574, 8.716], [-9.954, -2.267, 8.892], [-9.954, 2.996, 8.892], [-4.976, -2.267, 8.892], [-9.954, -7.53, 8.892], [-4.976, -7.53, 8.892], [-7.534, -0.454, 8.953], [-12.513, -5.718, 8.953], [-2.556, -0.454, 8.953], [-7.534, -5.718, 8.953], [-12.513, -0.454, 8.953], [-8.224, -2.388, 9.087], [-8.224, 2.875, 9.087], [-3.245, -2.388, 9.087], [-8.224, -7.651, 9.087], [-13.203, -2.388, 9.087], [-5.738, -2.889, 10.322], [-5.738, 2.374, 10.322], [-10.716, 2.374, 10.322], [-5.738, -8.152, 10.322], [-10.716, -2.889, 10.322], [-5.038, -4.818, 10.502], [-5.038, 0.445, 10.502], [-10.017, 0.445, 10.502], [-5.038, -10.082, 10.502], [-10.017, -4.818, 10.502], [-7.467, -3.002, 10.52], [-7.467, 2.261, 10.52], [-2.489, -3.002, 10.52], [-7.467, -8.265, 10.52], [-12.446, -3.002, 10.52], [-7.914, -4.69, 10.713], [-7.914, 0.573, 10.713], [-2.935, -4.69, 10.713], [-2.935, 0.573, 10.713], [-12.893, -4.69, 10.713], [-7.912, -2.059, 11.933], [-7.915, 3.209, 11.931], [-2.936, -2.059, 11.933], [-7.9, -7.314, 11.931], [-12.891, -2.053, 11.937], [-7.474, -0.374, 12.135], [-12.448, -5.628, 12.126], [-2.492, -0.373, 12.125], [-7.46, -5.624, 12.122], [-12.447, -0.365, 12.14], [-5.05, -2.194, 12.147], [-10.011, -7.441, 12.129], [-10.022, 3.072, 12.14], [-5.039, -7.45, 12.143], [-10.021, -2.186, 12.135], [-5.747, -0.262, 12.333], [-10.721, -5.512, 12.32], [-0.764, -0.251, 12.331], [-5.732, -5.508, 12.337], [-10.718, -0.256, 12.339], [-8.226, -4.993, 13.537], [-8.232, 0.23, 13.581], [-3.24, -5.009, 13.584], [-3.256, 0.247, 13.548], [-13.21, -5.0, 13.554], [-7.55, -3.058, 13.738], [-7.52, 2.168, 13.698], [-2.556, -3.067, 13.723], [-7.521, -8.358, 13.695], [-12.511, -3.056, 13.737], [-9.951, -4.883, 13.736], [-9.964, 0.355, 13.772], [-4.967, -4.89, 13.764], [-4.98, 0.373, 13.747], [-4.978, -10.165, 13.759], [-5.432, -3.201, 13.979], [-5.413, 2.064, 13.911], [-10.412, 2.048, 13.941], [-5.411, -8.47, 13.965], [-10.395, -3.193, 13.934], [-5.418, -0.552, 15.19], [-10.382, -5.836, 15.143], [-0.47, -0.594, 15.168], [-5.404, -5.843, 15.176], [-10.415, -0.576, 15.211], [-9.985, -2.27, 15.374], [-9.963, 2.992, 15.34], [-4.999, -2.234, 15.377], [-9.948, -7.519, 15.326], [-4.972, -7.52, 15.372], [-7.509, -0.448, 15.441], [-12.476, -5.73, 15.338], [-2.564, -0.414, 15.376], [-7.503, -5.754, 15.303], [-12.527, -0.417, 15.484], [-8.255, -2.364, 15.593], [-8.238, 2.897, 15.512], [-3.264, -2.333, 15.556], [-8.214, -7.655, 15.514], [-13.211, -2.354, 15.614], [-5.797, -2.867, 16.802], [-5.732, 2.388, 16.72], [-10.713, 2.296, 16.75], [-5.735, -8.157, 16.795], [-10.738, -2.976, 16.746], [-5.134, -4.824, 16.988], [-5.007, 0.513, 16.983], [-9.936, 0.384, 17.011], [-5.057, -10.109, 16.961], [-9.948, -4.846, 16.943], [-7.51, -3.163, 16.921], [-7.411, 2.215, 16.852], [-2.479, -3.038, 16.907], [-7.462, -8.324, 16.918], [-12.409, -3.195, 16.882], [-7.855, -4.823, 17.052], [-7.886, 0.619, 17.19], [-3.048, -4.604, 17.225], [-2.932, 0.581, 17.15], [-12.956, -4.781, 17.085], [-10.116, 2.797, 19.012], [-13.003, 0.363, 19.395], [-11.811, -2.512, 19.637], [-15.018, -4.89, 20.253], [-15.3, 3.135, 18.97], [-15.935, 0.539, 20.228], [-14.896, -2.262, 18.961], [-17.672, -6.118, 18.799], [-17.181, 5.463, 19.267], [-18.513, 2.706, 19.394], [-17.863, -1.079, 18.756], [-19.893, -3.185, 19.996], [-10.11, 0.082, 20.166], [-10.27, -5.162, 20.197], [-22.521, -0.952, 18.737], [-10.467, -0.164, 23.031], [-13.398, -1.336, 22.471], [-13.96, -4.422, 22.977], [-14.99, -7.407, 22.817], [-15.592, 0.863, 23.052], [-16.377, -2.483, 22.678], [-17.609, -5.438, 21.684], [-12.781, 1.931, 22.083], [-18.029, 2.895, 22.382], [-18.619, -0.236, 22.825], [-19.367, -3.355, 23.016], [-15.212, 4.025, 22.925], [-20.984, 1.888, 22.786], [-21.78, -1.385, 22.519], [-22.521, -4.362, 22.321], [-8.932, 1.524, 25.635], [-11.92, 0.471, 25.635], [-12.583, -2.687, 25.635], [-13.247, -5.845, 25.635], [-14.243, 2.576, 25.635], [-14.907, -0.582, 25.635], [-15.571, -3.74, 25.635], [-16.234, -6.898, 25.635], [-16.566, 4.681, 25.635], [-17.23, 1.524, 25.635], [-17.894, -1.634, 25.635], [-18.558, -4.792, 25.635], [-19.554, 3.629, 25.635], [-20.217, 0.471, 25.635], [-20.881, -2.687, 25.635], [-10.821, 1.738, 28.334], [-13.808, 0.685, 28.334], [-14.472, -2.472, 28.334], [-15.136, -5.63, 28.334], [-16.131, 2.791, 28.334], [-16.795, -0.367, 28.334], [-17.459, -3.525, 28.334], [-13.144, 3.843, 28.334], [-18.455, 4.896, 28.334], [-19.119, 1.738, 28.334], [-19.782, -1.42, 28.334], [-20.446, -4.578, 28.334], [-11.485, -1.42, 28.334], [-12.148, -4.578, 28.334], [-22.77, -2.472, 28.334]]}, "structure_relaxed_by_DFT": {"cell_angstrom": [[-9.957, 5.263, 0.0], [-4.979, -10.526, 0.0], [0.0, 0.0, 33.834]], "elements": ["N", "N", "N", "N", "N", "Si", "Si", "Si", "Si", "Si", "Mg", "Mg", "Mg", "Mg", "Mg", "N", "N", "N", "N", "N", "N", "N", "N", "N", "N", "Mg", "Mg", "Mg", "Mg", "Mg", "Si", "Si", "Si", "Si", "Si", "N", "N", "N", "N", "N", "N", "N", "N", "N", "N", "Si", "Si", "Si", "Si", "Si", "Mg", "Mg", "Mg", "Mg", "Mg", "N", "N", "N", "N", "N", "N", "N", "N", "N", "N", "Mg", "Mg", "Mg", "Mg", "Mg", "Si", "Si", "Si", "Si", "Si", "N", "N", "N", "N", "N", "N", "N", "N", "N", "N", "Si", "Si", "Si", "Si", "Si", "Mg", "Mg", "Mg", "Mg", "Mg", "N", "N", "N", "N", "N", "N", "N", "N", "N", "N", "Mg", "Mg", "Mg", "Mg", "Mg", "Si", "Si", "Si", "Si", "Si", "N", "N", "N", "N", "N", "N", "N", "N", "N", "N", "Si", "Si", "Si", "Si", "Si", "Mg", "Mg", "Mg", "Mg", "Mg", "N", "N", "N", "N", "N", "N", "N", "N", "N", "N", "Mg", "Mg", "Mg", "Mg", "Mg", "Si", "Si", "Si", "Si", "Si", "N", "N", "N", "N", "N", "In", "In", "In", "In", "In", "In", "In", "In", "In", "In", "In", "In", "In", "In", "In", "In", "In", "In", "In", "In", "In", "In", "In", "In", "In", "In", "In", "In", "In", "In", "In", "In", "In", "In", "In", "In", "In", "In", "In", "In", "In", "In", "In", "In", "In", "In", "In", "In", "In", "In", "In", "In", "In", "In", "In", "In", "In", "In", "In", "In"], "positions_angstrom": [[-7.94, -2.109, 5.5], [-7.94, 3.154, 5.5], [-2.961, -2.109, 5.5], [-7.94, -7.372, 5.5], [-12.918, -2.109, 5.5], [-7.386, -0.652, 5.992], [-12.365, -5.915, 5.992], [-2.408, -0.652, 5.992], [-7.386, -5.915, 5.992], [-12.365, -0.652, 5.992], [-4.986, -2.18, 5.652], [-9.965, -7.443, 5.652], [-9.965, 3.083, 5.652], [-4.986, -7.443, 5.652], [-9.965, -2.18, 5.652], [-5.761, -0.283, 5.897], [-10.74, -5.546, 5.897], [-0.783, -0.283, 5.897], [-5.761, -5.546, 5.897], [-10.74, -0.283, 5.897], [-8.246, -4.991, 7.119], [-8.246, 0.272, 7.119], [-3.268, -4.991, 7.119], [-3.268, 0.272, 7.119], [-13.225, -4.991, 7.119], [-7.518, -3.117, 7.232], [-7.518, 2.146, 7.232], [-2.54, -3.117, 7.232], [-7.518, -8.38, 7.232], [-12.497, -3.117, 7.232], [-9.979, -4.889, 7.292], [-9.979, 0.374, 7.292], [-5.001, -4.889, 7.292], [-5.001, 0.374, 7.292], [-5.001, -10.152, 7.292], [-5.424, -3.205, 7.475], [-5.424, 2.058, 7.475], [-10.403, 2.058, 7.475], [-5.424, -8.468, 7.475], [-10.403, -3.205, 7.475], [-5.425, -0.574, 8.716], [-10.403, -5.837, 8.716], [-0.446, -0.574, 8.716], [-5.425, -5.837, 8.716], [-10.403, -0.574, 8.716], [-9.954, -2.267, 8.892], [-9.954, 2.996, 8.892], [-4.976, -2.267, 8.892], [-9.954, -7.53, 8.892], [-4.976, -7.53, 8.892], [-7.534, -0.454, 8.953], [-12.513, -5.718, 8.953], [-2.556, -0.454, 8.953], [-7.534, -5.718, 8.953], [-12.513, -0.454, 8.953], [-8.224, -2.388, 9.087], [-8.224, 2.875, 9.087], [-3.245, -2.388, 9.087], [-8.224, -7.651, 9.087], [-13.203, -2.388, 9.087], [-5.738, -2.889, 10.322], [-5.738, 2.374, 10.322], [-10.716, 2.374, 10.322], [-5.738, -8.152, 10.322], [-10.716, -2.889, 10.322], [-5.038, -4.818, 10.502], [-5.038, 0.445, 10.502], [-10.017, 0.445, 10.502], [-5.038, -10.082, 10.502], [-10.017, -4.818, 10.502], [-7.467, -3.002, 10.52], [-7.467, 2.261, 10.52], [-2.489, -3.002, 10.52], [-7.467, -8.265, 10.52], [-12.446, -3.002, 10.52], [-7.914, -4.69, 10.713], [-7.914, 0.573, 10.713], [-2.935, -4.69, 10.713], [-2.935, 0.573, 10.713], [-12.893, -4.69, 10.713], [-7.913, -2.059, 11.931], [-7.916, 3.208, 11.93], [-2.937, -2.06, 11.931], [-7.901, -7.315, 11.929], [-12.892, -2.053, 11.934], [-7.473, -0.373, 12.136], [-12.447, -5.629, 12.127], [-2.491, -0.373, 12.126], [-7.459, -5.625, 12.123], [-12.445, -0.365, 12.14], [-5.048, -2.193, 12.148], [-10.01, -7.441, 12.129], [-10.02, 3.073, 12.14], [-5.037, -7.449, 12.142], [-10.018, -2.184, 12.133], [-5.744, -0.262, 12.326], [-10.719, -5.514, 12.314], [-0.762, -0.252, 12.324], [-5.73, -5.508, 12.33], [-10.716, -0.256, 12.334], [-8.225, -4.993, 13.532], [-8.23, 0.233, 13.578], [-3.239, -5.006, 13.578], [-3.255, 0.248, 13.544], [-13.208, -4.997, 13.549], [-7.548, -3.058, 13.742], [-7.519, 2.17, 13.706], [-2.554, -3.066, 13.729], [-7.52, -8.358, 13.7], [-12.508, -3.054, 13.74], [-9.952, -4.882, 13.732], [-9.963, 0.358, 13.77], [-4.967, -4.888, 13.759], [-4.981, 0.374, 13.744], [-4.977, -10.162, 13.753], [-5.431, -3.199, 13.968], [-5.413, 2.065, 13.902], [-10.411, 2.051, 13.936], [-5.411, -8.467, 13.955], [-10.393, -3.191, 13.92], [-5.424, -0.549, 15.181], [-10.389, -5.835, 15.134], [-0.474, -0.588, 15.157], [-5.409, -5.839, 15.164], [-10.419, -0.574, 15.202], [-9.983, -2.27, 15.364], [-9.962, 2.997, 15.338], [-5.002, -2.233, 15.373], [-9.948, -7.519, 15.321], [-4.973, -7.516, 15.365], [-7.513, -0.444, 15.445], [-12.481, -5.726, 15.339], [-2.564, -0.414, 15.372], [-7.505, -5.756, 15.298], [-12.524, -0.415, 15.478], [-8.255, -2.359, 15.582], [-8.239, 2.904, 15.507], [-3.267, -2.327, 15.548], [-8.216, -7.657, 15.508], [-13.211, -2.345, 15.6], [-5.798, -2.867, 16.794], [-5.731, 2.384, 16.711], [-10.716, 2.311, 16.746], [-5.735, -8.15, 16.785], [-10.741, -2.987, 16.723], [-5.136, -4.824, 16.983], [-5.003, 0.51, 16.979], [-9.95, 0.389, 17.015], [-5.077, -10.107, 16.959], [-9.953, -4.855, 16.944], [-7.516, -3.156, 16.922], [-7.414, 2.23, 16.86], [-2.485, -3.024, 16.908], [-7.464, -8.312, 16.926], [-12.412, -3.189, 16.874], [-7.862, -4.821, 17.035], [-7.896, 0.63, 17.185], [-3.047, -4.598, 17.211], [-2.924, 0.582, 17.145], [-12.978, -4.77, 17.076], [-10.153, 2.801, 19.039], [-13.026, 0.348, 19.392], [-11.83, -2.509, 19.632], [-14.946, -4.853, 20.259], [-15.29, 3.131, 18.971], [-15.999, 0.555, 20.24], [-14.911, -2.226, 18.955], [-17.665, -6.098, 18.828], [-17.161, 5.465, 19.267], [-18.502, 2.708, 19.39], [-17.867, -1.076, 18.75], [-19.928, -3.146, 19.988], [-10.097, 0.04, 20.132], [-10.267, -5.128, 20.152], [-22.547, -0.945, 18.744], [-10.524, -0.166, 23.005], [-13.403, -1.323, 22.322], [-13.907, -4.403, 23.005], [-15.013, -7.393, 22.827], [-15.542, 0.886, 23.055], [-16.363, -2.537, 22.656], [-17.55, -5.413, 21.701], [-12.788, 1.968, 22.045], [-18.045, 2.904, 22.37], [-18.583, -0.26, 22.774], [-19.408, -3.363, 22.992], [-15.199, 4.038, 22.894], [-20.965, 1.861, 22.787], [-21.822, -1.382, 22.403], [-22.559, -4.376, 22.334], [-8.935, 1.52, 25.618], [-11.922, 0.468, 25.618], [-12.586, -2.69, 25.618], [-13.25, -5.848, 25.618], [-14.246, 2.573, 25.618], [-14.91, -0.585, 25.618], [-15.574, -3.743, 25.618], [-16.237, -6.901, 25.618], [-16.569, 4.678, 25.618], [-17.233, 1.52, 25.618], [-17.897, -1.638, 25.618], [-18.561, -4.795, 25.618], [-19.556, 3.626, 25.618], [-20.22, 0.468, 25.618], [-20.884, -2.69, 25.618], [-10.824, 1.735, 28.318], [-13.811, 0.682, 28.318], [-14.475, -2.476, 28.318], [-15.138, -5.634, 28.318], [-16.134, 2.788, 28.318], [-16.798, -0.37, 28.318], [-17.462, -3.528, 28.318], [-13.147, 3.84, 28.318], [-18.458, 4.893, 28.318], [-19.122, 1.735, 28.318], [-19.785, -1.423, 28.318], [-20.449, -4.581, 28.318], [-11.488, -1.423, 28.318], [-12.151, -4.581, 28.318], [-22.772, -2.476, 28.318]]}, "notes_on_the_results": {"warnings": ["The first layer's atoms have moved sideways against one another by 1.0 Å in rms, so that layer has turned or rearranged under the rest of the film, and the results are for that structure. In PET-MAD this placing takes 0.63 J/m² to part, against a median of 0.58 for all 16.", "The first layer has been pulled out of shape. For 1 of its 15 In, the nearest atom of the film's other layers is 4.17 Å away, against 3.18 Å as it was laid. Parting the film just behind that layer wasn't calculated.", "In every placing that PET-MAD tried, some atom left its layer, so this interface is not abrupt."]}, "run_times": ["search of a film's placings with PET-MAD (220 atoms): 298 s on 16 vCPUs (AMD EPYC).", "r²SCAN+rVV10 relaxation of a slab, 6 runs (60 to 220 atoms): 43 to 1,266 s each on 16 vCPUs (AMD EPYC, Intel Xeon).", "r²SCAN+rVV10 levels of a slab (220 atoms): 239 s on 16 vCPUs (Intel Xeon)."]}